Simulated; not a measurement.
{"formula": "CeCuNpS4", "space_group": "P2_1/m", "property": "a calculation that gave no result", "of": {"calculation": "a Mössbauer calculation", "settings": {"element": "Np"}}, "method": {"name": "a Mössbauer calculation, for the crystal as relaxed in r²SCAN", "program": "dft"}, "notes": ["The remaining notes are on the crystal's structure and ground state.", "r²SCAN leaves the 4f electron of trivalent Ce at the Fermi level, which can make an insulator a metal. A partly filled 4f shell has several states in r²SCAN, and a calculation can end in one that is up to 0.1 eV per atom above the lowest.", "A partly filled 5f shell has several states in r²SCAN, and a calculation can end in one that is up to 0.1 eV per atom above the lowest, with another gap and another ranking of the magnetic orders.", "The ground state's moments on neptunium are the spins alone, without the orbital moments that spin–orbit coupling brings. The real moments on neptunium, and their order, may be quite different, or they may vanish.", "r²SCAN puts the filled 5f levels of neptunium too high and the empty ones too low, which can close a gap.", "r²SCAN can give a metal moments that are too large, or that the real one lacks, and can choose the wrong order."], "caution": "The crystal's structure or ground state is in some doubt; see the notes after the results.", "structure": {"cell": {"a": 6.677, "b": 5.772, "c": 8, "beta": 107.25}, "sites": [["Ce", "2e", 0.2683, 0.25, 0.0686], ["Cu", "2e", 0.7561, 0.25, 0.6884], ["Np", "2e", 0.2525, 0.25, 0.5646], ["S", "2e", 0.5723, 0.25, 0.4005], ["S", "2e", 0.57, 0.25, 0.8845], ["S", "4f", 0.0139, 0.5131, 0.7518]], "relaxed_in": "r²SCAN", "starting_structure": "a calculated one from the Alexandria database"}, "ground_state": {"method": "r²SCAN", "program": "dft", "energy_above_hull_meV_per_atom": 58, "magnetic_order": "antiferromagnetic", "kind_of_order_is_decided_in_this_method": false}, "notes_on_the_results": {"notes": ["It was stopped before it finished.", "The remaining notes are on the crystal's structure and ground state.", "The magnetic order is undecided, since the lowest states are too close to rank with confidence.", "In its magnetic order, a distortion strains the crystal by up to 0.3% and shifts atoms by up to 0.02 Å, which is averaged out in the structure that is given.", "Spin–orbit coupling takes the ground state's density of states at the Fermi level from 0.31 to 0.17 per eV per atom."]}, "run_times": {"this_calculation": ["r²SCAN single point with electric field gradients, with its SCF unconverged, 2 runs (28 atoms, 90 k-points, spin-polarised, 800 eV cutoff): 27 to 42 min each on 16 vCPUs (AMD EPYC).", "r²SCAN single point with electric field gradients, with its SCF unconverged, 2 runs (28 atoms, 192 k-points, spin-polarised, 800 eV cutoff): 24 to 32 min each on 32 vCPUs (AMD EPYC).", "r²SCAN single point with electric field gradients, out of memory (28 atoms, 192 k-points, spin-polarised, 800 eV cutoff): 2 s on 32 vCPUs (AMD EPYC).", "Together these used 48 vCPU-hours."]}}